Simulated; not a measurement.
{"material": "amorphous B₄₉C₃₀H₂₁ at 2.395 g/cm³", "family": "covalent amorphous films", "design": {"base": "B", "second": "C", "second_percent": 30, "third": "H", "third_percent": 21, "fourth": null, "fourth_percent": 0, "packing": 97}, "nominal_atomic_percent": {"B": 49.0, "C": 30.0, "H": 21.0}, "method": "One cell of this glass, which learned potentials quenched from the melt and DFT then relaxed. One cell's values scatter about the glass's. Springs hindered gas molecules from forming while it was hot, and where there is Si they also hinder any O from bonding to C or H. The density is an input. So fast a quench leaves far more dangling bonds than a real film has, and the composition may really crystallise or unmix. VASP then calculated the cells in r²SCAN+rVV10 at one k-point, without spin. A cell counts as relaxed if no force is over 0.15 eV/Å. A learned potential proposes how the ions follow a strain or a field, and directions in which it slides are pinned. That can leave one cell's modulus a fifth too high. The moduli are Voigt's averages, an upper bound. Neighbours are counted within 0.4 Å of the sum of their covalent radii but not across four-membered rings, and their means are over the atoms other than hydrogen. The mean bond length averages each kind of bond's median, and leaves out bonds to hydrogen. The formation energy is from the elements' crystals and molecules, whose runs had their own cutoff and k-meshes, with no correction. The electrons' responses are plain r²SCAN's. The spectrum is of independent electrons on a finer mesh, with the empty bands raised by HSE06's shift. The index is at 633 nm, from ε∞ in a finite field, with that spectrum's dispersion. A defect's absorption can pull a cell's index below √ε∞.", "check_against_measurements": {"summary": "Against measurements on deposited films, at their measured densities, this method's mean error, and its root-mean-square error in a change, were: Young's modulus 15% high and 31% (9 cases, and 4 with no value); index 31% high and 76% (10 cases, and 7 with no value); dielectric constant κ 4% low and 23% (13 cases, and 1 with no value). Over amorphous materials of all sorts, they were 1% high and 2% for 50 bond lengths, and 1% high and 13% for 53 coordination numbers. The index did no better than predicting no change. No formation energy or thermal conductivity was compared.", "properties": {"Young's modulus": {"bar": "missed, with an error in a change of 31%, against a bar of 22% and 143% for predicting no change", "least_change_taken_as_resolved": "37%"}, "dielectric constant κ": {"bar": "missed, with an error in a change of 23%, against a bar of 15% and 40% for predicting no change", "least_change_taken_as_resolved": "27%"}, "mean bond length": {"bar": "missed, with an error in a change of 2.7% among films, against a bar of 2% and 22% for predicting no change", "least_change_taken_as_resolved": "4%"}, "mean coordination number": {"bar": "missed, with an error in a change of 13% (15% among films), against a bar of 10% and 69% for predicting no change", "least_change_taken_as_resolved": "17%"}}, "failed": {"refractive index": "an error in a change of 76%, against a bar of 3.5% and 18% for predicting no change"}}, "atoms_in_the_cell": {"B": 59, "C": 36, "H": 25}, "density_g_per_cm3": 2.395, "mean_coordination": 4.937, "mean_bond_length_angstrom": 1.681, "formation_energy_ev_per_atom": 0.244, "pressure_gpa": 12.271, "failures": ["It gave no elastic constants. The learned potential, which proposes the ions' moves, kept sliding into other minima."], "structure_from_the_learned_potential": {"cubic_cell_side_angstrom": 9.124, "positions_angstrom": {"B": [[3.741, 6.126, 2.212], [6.458, 1.466, 5.55], [2.47, 2.371, 2.38], [1.261, 3.674, 2.56], [8.173, 0.584, 7.47], [8.387, 1.544, 3.144], [5.102, 5.618, 7.233], [6.762, 0.945, 0.822], [5.967, 3.141, 5.803], [6.461, 0.697, 7.04], [1.854, 5.132, 1.435], [8.414, 4.592, 8.234], [4.076, 4.303, 2.552], [6.35, 8.304, 0.416], [8.406, 7.947, 7.885], [3.228, 0.15, 8.26], [1.636, 0.206, 7.498], [0.23, 1.009, 5.483], [4.865, 2.054, 4.901], [8.619, 6.317, 1.158], [8.067, 8.9, 0.947], [5.256, 2.456, 3.014], [1.495, 3.092, 0.98], [1.01, 4.168, 4.753], [1.685, 2.735, 3.918], [4.616, 5.501, 5.501], [3.374, 7.376, 8.901], [5.56, 1.014, 3.772], [7.108, 8.231, 6.814], [1.978, 1.168, 4.499], [5.6, 0.787, 8.673], [4.756, 3.904, 4.889], [0.143, 0.142, 2.46], [2.75, 8.763, 4.949], [2.486, 2.551, 5.371], [6.41, 6.219, 2.028], [3.466, 1.146, 5.411], [0.37, 2.501, 7.76], [6.726, 5.094, 0.441], [0.529, 0.821, 0.809], [6.454, 3.835, 4.212], [2.486, 4.936, 2.988], [7.624, 3.086, 5.231], [3.14, 9.065, 6.591], [3.105, 3.855, 4.26], [5.664, 8.45, 7.792], [7.186, 0.592, 4.032], [1.879, 8.52, 9.043], [6.967, 1.723, 8.329], [5.67, 5.279, 4.186], [1.527, 7.524, 2.488], [8.284, 1.18, 0.029], [6.665, 1.558, 2.392], [0.863, 7.676, 7.778], [3.74, 1.711, 1.101], [6.868, 7.241, 8.216], [1.586, 8.257, 6.123], [8.83, 3.464, 1.28], [5.997, 4.507, 1.818]], "C": [[1.646, 0.042, 1.411], [3.81, 6.624, 7.438], [6.4, 5.75, 8.138], [8.106, 1.634, 4.786], [5.118, 5.452, 2.766], [6.665, 3.365, 2.691], [3.053, 7.324, 2.964], [1.699, 6.95, 9.11], [0.366, 2.283, 0.227], [4.11, 1.323, 8.789], [4.305, 6.735, 0.844], [1.364, 6.833, 6.547], [0.496, 8.138, 3.553], [1.039, 8.934, 4.766], [0.492, 1.209, 6.974], [6.472, 7.698, 5.416], [8.272, 4.764, 0.519], [8.36, 7.283, 3.781], [7.966, 2.783, 2.383], [4.032, 2.845, 2.126], [6.092, 6.232, 5.414], [2.212, 5.16, 4.471], [2.333, 4.192, 0.27], [7.156, 8.141, 4.133], [8.818, 4.083, 5.664], [4.157, 8.059, 7.447], [1.126, 6.514, 1.294], [3.147, 6.101, 5.181], [0.069, 3.937, 7.139], [2.724, 0.877, 1.942], [3.366, 7.432, 4.404], [7.921, 6.298, 2.631], [7.964, 7.542, 0.212], [4.9, 4.147, 6.547], [2.668, 6.147, 6.607], [5.543, 7.434, 1.395]], "H": [[8.583, 6.655, 4.643], [2.295, 3.075, 6.422], [2.553, 5.084, 6.853], [6.874, 5.633, 5.844], [4.43, 7.626, 4.461], [5.762, 4.069, 0.624], [5.538, 8.255, 5.423], [6.427, 7.897, 3.374], [8.248, 8.526, 2.129], [2.014, 4.426, 8.401], [3.402, 4.026, 0.233], [1.77, 6.094, 8.483], [4.061, 3.625, 6.993], [5.223, 8.079, 2.204], [8.201, 5.314, 3.008], [4.659, 5.861, 0.321], [4.916, 0.075, 3.517], [0.619, 6.297, 5.99], [0.997, 4.5, 7.272], [8.412, 5.092, 5.562], [6.891, 2.889, 8.152], [3.587, 8.125, 2.481], [3.247, 0.464, 2.792], [7.182, 5.254, 7.478], [4.075, 2.172, 8.11]]}}, "structure_relaxed_by_dft": {"cubic_cell_side_angstrom": 9.124, "positions_angstrom": {"B": [[3.792, 6.161, 2.187], [6.511, 1.493, 5.619], [2.462, 2.403, 2.462], [1.239, 3.696, 2.545], [8.198, 0.625, 7.483], [8.374, 1.543, 3.159], [5.148, 5.614, 7.185], [6.786, 0.938, 0.805], [5.957, 3.087, 5.85], [6.491, 0.697, 7.07], [1.693, 5.031, 1.372], [8.355, 4.577, 8.218], [4.166, 4.46, 2.301], [6.273, 8.376, 0.396], [8.401, 7.876, 7.856], [3.227, 0.211, 8.257], [1.632, 0.227, 7.506], [0.19, 0.966, 5.499], [4.935, 1.986, 4.873], [8.63, 6.287, 1.169], [8.103, 8.864, 0.906], [5.277, 2.476, 3.051], [1.482, 3.018, 0.989], [0.983, 4.165, 4.672], [1.673, 2.734, 3.961], [4.591, 5.453, 5.506], [3.388, 7.415, 8.911], [5.597, 0.983, 3.622], [7.095, 8.198, 6.826], [2.007, 1.122, 4.47], [5.6, 0.788, 8.685], [4.661, 3.853, 4.91], [0.072, 0.15, 2.463], [2.756, 8.72, 4.97], [2.451, 2.493, 5.424], [6.422, 6.26, 2.046], [3.488, 1.128, 5.384], [0.379, 2.552, 7.759], [6.768, 5.111, 0.422], [0.541, 0.836, 0.901], [6.391, 3.76, 4.221], [2.422, 5.218, 2.852], [7.589, 3.062, 5.263], [3.134, 9.083, 6.579], [3.068, 3.762, 4.338], [5.665, 8.457, 7.812], [7.144, 0.526, 4.101], [1.896, 8.519, 9.05], [6.974, 1.736, 8.357], [5.629, 5.197, 4.207], [1.538, 7.624, 2.436], [8.304, 1.173, 0.024], [6.651, 1.575, 2.329], [0.89, 7.724, 7.763], [3.761, 1.736, 1.159], [6.875, 7.227, 8.244], [1.594, 8.268, 6.14], [8.84, 3.472, 1.309], [6.053, 4.56, 1.802]], "C": [[1.695, 9.113, 1.426], [3.822, 6.635, 7.369], [6.44, 5.725, 8.126], [8.087, 1.596, 4.774], [5.156, 5.516, 2.777], [6.672, 3.408, 2.698], [3.02, 7.32, 2.966], [1.759, 6.922, 9.093], [0.351, 2.278, 0.231], [4.119, 1.386, 8.826], [4.323, 6.766, 0.83], [1.34, 6.827, 6.521], [0.48, 8.147, 3.539], [1.032, 8.937, 4.765], [0.507, 1.264, 6.968], [6.451, 7.644, 5.441], [8.298, 4.741, 0.518], [8.376, 7.256, 3.796], [7.94, 2.77, 2.397], [3.998, 2.957, 2.247], [6.073, 6.165, 5.466], [2.253, 5.129, 4.367], [2.284, 4.114, 0.243], [7.147, 8.08, 4.17], [8.804, 4.088, 5.623], [4.154, 8.045, 7.437], [1.148, 6.51, 1.291], [3.154, 6.076, 5.157], [0.043, 3.974, 7.112], [2.754, 0.892, 1.961], [3.384, 7.418, 4.401], [7.942, 6.286, 2.639], [8.052, 7.489, 0.211], [4.878, 4.111, 6.566], [2.643, 6.116, 6.58], [5.56, 7.469, 1.396]], "H": [[8.627, 6.628, 4.652], [2.241, 3.07, 6.446], [2.54, 5.063, 6.867], [6.888, 5.576, 5.844], [4.454, 7.589, 4.405], [5.7, 4.116, 0.661], [5.522, 8.211, 5.438], [6.419, 7.832, 3.411], [8.18, 8.53, 2.133], [2.002, 4.29, 8.349], [3.364, 4.039, 0.272], [1.739, 6.071, 8.456], [4.034, 3.617, 7.039], [5.229, 8.089, 2.226], [8.162, 5.283, 3.031], [4.68, 5.914, 0.251], [4.894, 0.084, 3.378], [0.597, 6.314, 5.935], [0.909, 4.619, 7.289], [8.39, 5.098, 5.512], [6.907, 2.907, 8.185], [3.619, 8.094, 2.492], [3.288, 0.475, 2.81], [7.223, 5.294, 7.413], [4.1, 2.247, 8.152]]}}, "run_times": ["melt and quenches on learned NEPs in LAMMPS, and an anneal on PET-MAD-S 1.6, 6 runs (117 to 120 atoms): 6,226 to 6,952 s each on 4 vCPUs (AMD EPYC).", "r²SCAN+rVV10 relaxation in VASP, 6 runs (117 to 120 atoms): 652 to 1,940 s each on 16 vCPUs (AMD EPYC, Intel Xeon).", "r²SCAN response to a field in VASP, 4 runs (117 to 120 atoms): 352 to 1,550 s each on 16 vCPUs (AMD EPYC, Intel Xeon).", "r²SCAN+rVV10 force constants in VASP, 3 runs (117 to 120 atoms): 474 to 919 s each on 16 vCPUs (AMD EPYC).", "r²SCAN+rVV10 elastic constants in VASP, 5 runs (117 to 120 atoms): 622 to 1,699 s each on 16 vCPUs (AMD EPYC, Intel Xeon).", "HSE06 levels in VASP, 4 runs (117 to 120 atoms): 48 to 67 s each on 16 vCPUs (AMD EPYC, Intel Xeon).", "r²SCAN optical spectrum in VASP, 4 runs (117 to 120 atoms): 128 to 317 s each on 16 vCPUs (AMD EPYC).", "r²SCAN+rVV10 force constants in VASP, with no result: 532 s on 16 vCPUs (AMD EPYC).", "r²SCAN+rVV10 elastic constants in VASP, with no result: 486 s on 16 vCPUs (AMD EPYC)."]}